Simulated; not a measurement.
{"formula": "ThCo2Si2", "space_group": "I4/mmm", "property": "relaxed structure and formation energy", "method": {"name": "r²SCAN", "program": "our DFT code", "known_error": "On magnetic metals in our tests, it missed measured formation enthalpies by 0.08 eV per atom and volumes by 2% on average. Its competing phases and elements may have used one too. Put on one zero, their energies agreed within 0.13 meV per atom in nine of ten, but about one magnetic run in fifty ended in another state."}, "notes": ["A learned potential took the relaxation's first steps, and DFT finished it. No distortion of lower symmetry was looked for, except any that an order of spins or orbitals brings, so the crystal may be unstable against one.", "The values with spin–orbit coupling rest on a further run, with no atom moved and the spins started along c. All the others leave it out. In our tests on ThN and ThTe, the coupling raised the formation energy by 0.01 eV per atom in our DFT code, but by 0.06 and 0.03 in VASP.", "The hull is built from a list of measured and predicted phases of these elements, in the same method. Most of those were relaxed by a learned potential and then loosely by DFT, which in a few left the potential's cell as it was.", "In our tests the cohesive energies of 22 transition metals missed by 0.4 eV per atom on average, and a compound carries its elements' errors in proportion.", "In our tests the cohesive energies of Th to Cm missed by up to 1 eV per atom.", "The states at the Fermi level are averaged over about 0.1 eV.", "The formation energy is relative to fcc Th, ferromagnetic fcc Co (lower in r²SCAN than its usual form) and diamond Si.", "r²SCAN puts the magnetic metals Cr, Fe and Co too low in energy beside many of their compounds, so one that has been made can seem unstable, most of all where that element is among its competing phases. In our tests, the formation energies of CoSb, Co₂P, Zr₂Co, HfCo₂, FeGe, FeSi and Cr₃Si lay about 0.1 to 0.2 eV per atom above measured ones, but those of Pt's alloys with Cr or Fe (CrPt₃, FePt, FePt₃ and Fe₃Pt) lay about as far below.", "Thorium has no stable isotope, so this crystal is radioactive.", "r²SCAN can give a metal moments that are too large, or that the real one lacks, and can choose the wrong order."], "caution": "Some of these results are doubtful; see the notes after them.", "values": {"formation_energy_eV_per_atom": -0.74, "energy_above_hull_meV_per_atom": 0, "cohesive_energy_eV_per_atom": 5.69, "band_gap_eV": 0.0, "states_at_fermi_level_per_eV_per_atom": 0.52, "unenhanced_sommerfeld_coefficient_mJ_per_K2_per_mol_of_atoms": 1.23, "density_g_per_cm3": 8.62, "volume_Å3_per_atom": 15.65, "magnetic_order": "ferromagnetic", "kind_of_order_is_decided_in_this_method": true, "net_moment_μB_per_formula_unit": 1.44, "formation_energy_with_spin_orbit_eV_per_atom": -0.745, "band_gap_with_spin_orbit_eV": 0.0, "states_at_fermi_level_with_spin_orbit_per_eV_per_atom": 0.53, "dimensions_of_bonding": 3, "is_polar": false, "nearest_neighbours_Å": {"Co–Si": 2.3, "Th–Co": 3.12}, "neighbours": {"Th": "8 Co at 3.12 Å and 8 Si at 3.15 Å [2 more Si at 3.45 Å]", "Co": "4 Si at 2.30 Å, 4 Co at 2.87 Å and 4 Th at 3.12 Å", "Si": "4 Co at 2.30 Å, 1 Si at 2.58 Å and 4 Th at 3.15 Å [1 more Th at 3.45 Å]"}, "lowest_mixture_of_other_formulas": [{"formula": "ThCoSi2", "space_group": "Cmcm", "share_of_atoms": 0.444, "formation_energy_eV_per_atom": -0.768, "structure_is_from": "the Materials Project"}, {"formula": "ThCo9Si4", "space_group": "I4/mcm", "share_of_atoms": 0.311, "formation_energy_eV_per_atom": -0.422, "structure_is_by_analogy": true}, {"formula": "Th3Co4Si4", "space_group": "Immm", "share_of_atoms": 0.244, "formation_energy_eV_per_atom": -0.673, "structure_is_from": "OQMD"}], "energy_above_that_mixture_meV_per_atom": -103}, "structure": {"cell": {"a": 4.062, "c": 9.482}, "sites": [["Th", "2a", 0, 0, 0], ["Co", "4d", 0, 0.5, 0.25], ["Si", "4e", 0, 0, 0.364]], "relaxed_in": "r²SCAN", "before_relaxation": {"source": "a calculated one from the Materials Project", "space_group": "I4/mmm", "cell": {"a": 4.069, "c": 9.46}, "sites": [["Th", "2a", 0, 0, 0], ["Co", "4d", 0, 0.5, 0.25], ["Si", "4e", 0, 0, 0.3641]]}}, "notes_on_the_results": {"notes": ["Learned potentials relaxed some other structures of this formula and put them higher, and DFT didn't calculate them, so one may still be lower. The nearest is in space group P4/nmm, and is estimated to lie about 50 meV per atom higher.", "The relaxed crystal is itself among the listed phases, one from the Materials Project, and the Materials Project or the COD lists a sample in its space group."]}, "run_times": {"relaxation_and_ground_state": ["Our DFT code, r²SCAN single point, 8 runs: from 6 s (5 atoms, 600 k-points, light settings) to 19 s (10 atoms, 300 k-points, spin-polarised, light settings) on 4 vCPUs (AMD EPYC), summing to 89 s.", "Our DFT code, r²SCAN single point, 5 runs (spin-polarised): from 8 s (10 atoms, 300 k-points, light settings) to 22 s (20 atoms, 216 k-points, light settings) on 16 vCPUs (AMD EPYC), summing to 62 s.", "Our DFT code, r²SCAN relaxation (5 atoms, 512 k-points, spin-polarised, 6 steps): 17 s on 4 vCPUs (AMD EPYC).", "Our DFT code, r²SCAN relaxation, 3 runs (spin-polarised): from 11 s (10 atoms, 240 k-points, 5 steps) to 14 s (10 atoms, 240 k-points, 6 steps) on 16 vCPUs (AMD EPYC), summing to 37 s.", "Our DFT code, r²SCAN single point, 2 runs (spin-polarised, light settings): 11 s (10 atoms, 300 k-points) and 17 s (5 atoms, 600 k-points) on 4 vCPUs (AMD EPYC).", "Our DFT code, r²SCAN single point with band energies (5 atoms, 1,152 k-points, bands at 284 k-points, spin-polarised): 9 s on 16 vCPUs (AMD EPYC).", "Our DFT code, r²SCAN single point with density of states (5 atoms, 243 k-points, 1,944-point k-mesh for the density of states, spin-polarised): 15 s on 4 vCPUs (AMD EPYC).", "Our DFT code, r²SCAN+SOC single point with density of states (5 atoms, 243 k-points, 1,944-point k-mesh for the density of states): 24 s on 16 vCPUs (AMD EPYC).", "Together these used 45 vCPU-minutes."]}}